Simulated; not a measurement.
{"title": "CH₃Cl breaking its C–Cl bond, on bare RuO₂(110)", "sort": "an etchant's dissociation", "process": "chemical etching, by neutral molecules or atoms in a vacuum, with no ions, light or solvent", "equation": "the surface + CH₃Cl(g) → CH₃ (on 1 Ru) + Cl (on 1 Ru)", "notation": "A star marks an atom that is bound to the rest of the solid, a dot a dangling bond, and (g) one molecule or atom in the gas.", "surface": "bare RuO₂(110).", "molecules": ["CH₃Cl, chloromethane"], "series": [{"series": "A molecule breaks one of its bonds on a bare surface (the surface: bare RuO₂(110))", "what_changes": "the etchant", "here": "CH₃Cl"}, {"series": "A molecule breaks one of its bonds on a bare surface (the etchant: CH₃Cl)", "what_changes": "the surface and its site", "here": "bare RuO₂(110)"}], "method": {"slab": "The slab was cut from the bulk crystal, with 3 trilayers. The lowest is held at the bulk's places. For this record DFT relaxed all but the 36 held atoms of the slab's 108 (Ru₃₆O₇₂), in a periodic cell of 11.25 by 11.25 Å at 112° (1.18 nm²) that is 25 Å high.", "dft": "Plane-wave PAW DFT, with a cutoff of 540 eV (around which the plane waves fade out), a 3×3 mesh of k-points centred on Γ, Gaussian smearing of 0.2 eV and a dipole correction. Each gas is one molecule in a box, at the same cutoff. Structures were converged on r²SCAN+rVV10's own forces, to 0.03 eV/Å unless a doubt says otherwise, by our optimiser, in which a learned potential only chooses the next point. Each energy is then a single point with a search for lower electronic states, magnetic ones included. That search keeps the metal's magnetic order.", "search": "Paths were searched with the potential PET-MAD (PET-MAD-S 1.6, learned from r²SCAN without spin), with D3(BJ) added. From 3 choices of reacting atoms it relaxed 96 poses with the bonds half made, tried to climb from 16 of them to saddles, and drove the bonds from 10 other starts, and found 12 paths, repeats included. The choices were of these sorts: with only Cl drawn to Ru; with Cl drawn to Ru and C to O; with Cl drawn to Ru and C to Ru. 5 of the lowest paths were then tried in DFT. The record gives one that runs downhill from the gas if there is one, and otherwise the lowest, preferring those without side reactions. Each saddle has a negative curvature in DFT, and was followed down on both sides. A lower path, or another reaction altogether, may exist. Any barrier between the gas and the path's start wasn't searched for in DFT. Beside those counts, a second search from 35 new starts, with another learned potential, offered DFT two further paths. The lowest product was sought from poses of the whole gas, and then by 390 relaxations in another learned potential, with the fragments set down at random sites or as in like cases' products. DFT relaxed 3 of the forms that those searches gave. The times that are listed leave out those searches' runs on the potentials.", "zero_point_terms": "They are harmonic, from the vibrations of 11 atoms at and around the reacting bonds, with all the others held."}, "known_errors": ["This sort of step hasn't been checked against measurements. Where 17 saddles from the same search were set against experiments, mostly for small molecules on silicon and metals, r²SCAN+rVV10's energy from the gas was off by 0.38 eV on average (70% of their mean size), and too low in 16. In a related check of 14 measured bonds of H, O, Cl and I atoms to metals, r²SCAN+rVV10 overbound by a mean 12% (28% in the four with a halogen), where RPBE erred by 5%.", "In a random 44 steps with a whole barrier, a harder search from another seed moved that by a mean 0.04 eV (3%), and lowered no highest saddle by over 0.05 eV, but in two it found only a barrier 0.3 or 0.5 eV (5 or 48%) higher. Of eight with a partial or stray path, it lowered one by 1.05 eV (75% of those barriers' mean). Of 11 with no barrier, it gave a saddle in one. ", "Energies are electronic ones, extrapolated to no smearing, with no zero-point, thermal or entropy terms and no spin–orbit coupling. They hold for this slab and coverage, and the slab's size wasn't varied for this case."], "reacting_bonds": {"mechanism_searched": "One C–Cl bond parts. The halves were drawn towards open atoms of the surface, but are free to end anywhere, or to part further.", "site_and_mechanism": "with only Cl drawn to Ru", "bonds_to_break": ["Cl113–C109"], "pairs_that_the_search_drew_together": ["Ru79–Cl113"]}, "outcome": "One saddle was found on the path. The lowest product found with no other bond of the gas parted is CH₃ (on 1 O) + Cl (on 1 Ru).", "values": [{"quantity": "barrier", "definition": "The energy of the saddle less that of the path's start.", "eV": {"r²SCAN+rVV10": 1.34, "rev-vdW-DF2": 1.15, "RPBE": 1.46}, "agreement": "The slab's 2 methods with dispersion span 0.19 eV, or 14% of r²SCAN+rVV10's value.", "zero_point_term_to_add_eV": {"r²SCAN+rVV10": -0.08}}, {"quantity": "saddle's energy from the gas", "definition": "The energy of the saddle less that of the reactants apart. It's negative where the saddle lies below the gas's level.", "eV": {"r²SCAN+rVV10": 0.22, "rev-vdW-DF2": 0.14, "RPBE": 1.3}, "zero_point_term_to_add_eV": {"r²SCAN+rVV10": -0.02}}, {"quantity": "reverse barrier", "definition": "The energy of the saddle less that of the path's end.", "eV": {"r²SCAN+rVV10": 1.23, "rev-vdW-DF2": 1.04, "RPBE": 1.24}, "agreement": "The slab's 2 methods with dispersion span 0.19 eV, or 15% of r²SCAN+rVV10's value.", "zero_point_term_to_add_eV": {"r²SCAN+rVV10": -0.02}}, {"quantity": "adsorption energy", "definition": "The energy of the path's start less that of the reactants apart. It's negative where the gas binds, before it reacts. Only places near the reacting sites were searched.", "eV": {"r²SCAN+rVV10": -1.11, "rev-vdW-DF2": -1.0, "RPBE": -0.15}, "zero_point_term_to_add_eV": {"r²SCAN+rVV10": 0.06}}, {"quantity": "reaction energy", "definition": "The energy of the path's end less that of the reactants apart. It's negative where the step releases energy. The product is the minimum in which this path ends, and may not be the lowest.", "eV": {"r²SCAN+rVV10": -1.0, "rev-vdW-DF2": -0.89, "RPBE": 0.06}, "zero_point_term_to_add_eV": {"r²SCAN+rVV10": -0.01}}, {"quantity": "reaction energy to the lowest product found", "definition": "The energy of the same bond's splitting, to the lowest product of a separate search over sites and conformers, which a learned potential proposed and DFT relaxed. No path to that product was calculated. This case's series take this value. In it C109 is bonded to H111, H112, H110 and O103; Cl113 is bonded to Ru79.", "eV": {"r²SCAN+rVV10": -2.04, "rev-vdW-DF2": -1.85, "RPBE": -0.95}}], "rate_constants": {"about": "log₁₀ of rates in s⁻¹ over one saddle at one site, by harmonic transition-state theory. Each takes its method's energies, and r²SCAN+rVV10's quantum vibrations of the atoms that the zero-point terms cover, with those under 50 cm⁻¹ raised to that. The spread is that of the methods with dispersion. It isn't the whole error, since tunnelling, other paths, anharmonic motion and the other atoms' entropy are left out. None is given where a barrier is too low for the theory, or from a molecule that the method binds by under 3kT. They haven't been checked against measurements, and aren't rates of growth or etching.", "tables": [{"of": "From the gas over the saddle. It's for a free site and an ideal gas at 1 Torr, and holds while adsorbed molecules mostly desorb again. None is given where they would mostly fill the site.", "rates": [{"celsius": 250, "log10_per_second": {"r²SCAN+rVV10": -1.2, "rev-vdW-DF2": -0.4, "RPBE": -11.6}, "spread_in_decades": 0.8}, {"celsius": 600, "log10_per_second": {"r²SCAN+rVV10": -0.1, "rev-vdW-DF2": 0.3, "RPBE": -6.4}, "spread_in_decades": 0.4}]}, {"of": "From the path's start over the saddle. The molecule can desorb instead, so this doesn't rank gases by how readily they react.", "rates": [{"celsius": 25, "log10_per_second": {"r²SCAN+rVV10": -9.3, "rev-vdW-DF2": -6.1, "RPBE": -11.3}, "spread_in_decades": 3.2}, {"celsius": 250, "log10_per_second": {"r²SCAN+rVV10": -0.1, "rev-vdW-DF2": 1.7, "RPBE": null}, "spread_in_decades": 1.8}, {"celsius": 600, "log10_per_second": {"r²SCAN+rVV10": 4.8, "rev-vdW-DF2": 5.9, "RPBE": null}, "spread_in_decades": 1.1}]}, {"of": "Backwards from the path's end over the saddle.", "rates": [{"celsius": 25, "log10_per_second": {"r²SCAN+rVV10": -8.1, "rev-vdW-DF2": -4.9, "RPBE": -8.4}, "spread_in_decades": 3.2}, {"celsius": 250, "log10_per_second": {"r²SCAN+rVV10": 0.6, "rev-vdW-DF2": 2.5, "RPBE": 0.5}, "spread_in_decades": 1.9}, {"celsius": 600, "log10_per_second": {"r²SCAN+rVV10": 5.3, "rev-vdW-DF2": 6.4, "RPBE": 5.2}, "spread_in_decades": 1.1}]}]}, "notes": ["In rev-vdW-DF2 the atoms' moments differ much from r²SCAN+rVV10's in the surface before the step, the path's start, the saddle and the path's end.", "In RPBE the atoms' moments differ much from r²SCAN+rVV10's in the surface before the step, the path's start, the saddle and the path's end."], "states": {"about": "All of these are r²SCAN+rVV10's, unless a key names another method. An atom's number is its place in the cell, and a bonded neighbour is any atom within about 1.3 times the sum of the covalent radii, which at a saddle can be a mere contact. Energies count from the surface before the step, with any arriving gas far away. An imaginary wavenumber is from DFT's curvature along a direction that the optimiser's model gave, so its size is a lower limit. Stiff vibrations are the harmonic ones above 1300 cm⁻¹, of the atoms around the reacting bonds alone. Atoms' moments are Hirshfeld's. Where a molecule has no bound empty level, its LUMO is a state of its box. A d band's centre is taken from 10 eV below the Fermi level to 5 eV above. The dipole is the whole cell's, and is positive where its positive end is on top.", "in_order": [{"state": "the surface before the step", "is": "a minimum", "bonded_neighbours_Å": {"Ru79": "O67 1.85, O93 1.97, O91 1.97, O101 1.97, O100 1.97"}, "bader_charges_e": {"Ru79": 1.74}, "moments_muB": {"cell": 10.12, "Ru79": -0.88}, "work_function_eV": 5.67, "d_band_centres_from_the_fermi_level_eV": {"Ru79": -1.42}, "cell's_moment_by_method_muB": {"r²SCAN+rVV10": 10.1, "rev-vdW-DF2": 6.4, "RPBE": 7.6}, "dipole_e_Å": 0.07}, {"state": "the arriving gas", "is": "a molecule of CH₃Cl", "lengths_Å": {"Cl113–C109": 1.78}, "stiff_vibrations_per_cm": [1375, 1478, 1479, 3071, 3168, 3169], "bonded_neighbours_Å": {"C109": "H112 1.09, H111 1.09, H110 1.09, Cl113 1.78", "Cl113": "C109 1.78"}, "bader_charges_e": {"C109": 0.17, "Cl113": -0.3}, "homo_lumo_gap_eV": {"r²SCAN+rVV10": 7.02}}, {"state": "the path's start", "is": "a minimum", "energy_eV": -1.11, "lengths_Å": {"Cl113–C109": 1.8, "Ru79–Cl113": 2.48}, "stiff_vibrations_per_cm": [1355, 1466, 1480, 3035, 3141, 3172], "bonded_neighbours_Å": {"Ru79": "O67 1.90, O100 1.98, O93 1.98, O101 1.99, O91 1.99, Cl113 2.48", "C109": "H110 1.09, H112 1.09, H111 1.09, Cl113 1.80", "Cl113": "C109 1.80, Ru79 2.48"}, "bader_charges_e": {"Ru79": 1.72, "C109": 0.11, "Cl113": -0.23, "sum over the atoms from the gas": 0.14}, "moments_muB": {"cell": 10.16, "Ru79": -0.78, "C109": 0.0, "Cl113": -0.01}, "work_function_eV": 5.03, "dipole_e_Å": 0.49}, {"state": "the saddle", "is": "a saddle", "energy_eV": 0.22, "lengths_Å": {"Cl113–C109": 2.29, "Ru79–Cl113": 2.34}, "imaginary_wavenumber_per_cm": 230, "stiff_vibrations_per_cm": [1345, 1678, 2172, 3108, 3216], "bonded_neighbours_Å": {"Ru79": "O67 1.91, O100 1.96, O93 1.96, O91 1.99, O101 1.99, Cl113 2.34", "C109": "H112 1.08, H110 1.09, H111 1.19, Ru81 2.16", "Cl113": "Ru79 2.34"}, "bader_charges_e": {"Ru79": 1.79, "C109": -0.1, "Cl113": -0.31, "sum over the atoms from the gas": -0.17}, "moments_muB": {"cell": 10.76, "Ru79": -0.94, "C109": 0.08, "Cl113": 0.0}, "work_function_eV": 5.52, "dipole_e_Å": 0.18, "other_bonds_since_the_reactants": "Ru81–C109 and Ru81–H111 formed"}, {"state": "the path's end", "is": "a minimum", "energy_eV": -1.0, "lengths_Å": {"Cl113–C109": 3.36, "Ru79–Cl113": 2.27}, "stiff_vibrations_per_cm": [1403, 1413, 3020, 3123, 3138], "bonded_neighbours_Å": {"Ru79": "O67 1.96, O91 1.99, O101 1.99, O93 1.99, O100 1.99, Cl113 2.27", "C109": "H110 1.09, H112 1.09, H111 1.09, Ru81 2.07", "Cl113": "Ru79 2.27"}, "bader_charges_e": {"Ru79": 1.81, "C109": -0.21, "Cl113": -0.42, "sum over the atoms from the gas": -0.54}, "moments_muB": {"cell": 9.18, "Ru79": -1.15, "C109": -0.01, "Cl113": -0.17}, "work_function_eV": 6.15, "dipole_e_Å": -0.24, "other_bonds_since_the_reactants": "Ru81–C109 formed"}]}, "structures": {"about": "Positions in Å of the reacting groups and the atoms that hold them, with the vacuum along +z. The minima and saddles are r²SCAN+rVV10's. The slab is periodic in its plane, so two bonded atoms may be printed a cell apart.", "the path's start": "O67 7.89 6.10 11.60; Ru79 7.88 6.10 13.49; Ru81 5.31 7.84 13.40; O91 9.87 6.21 13.59; O93 7.26 7.98 13.58; O100 5.91 5.98 13.57; O101 8.51 4.21 13.59; C109 6.43 6.99 16.49; H110 6.44 7.00 17.57; H111 6.52 8.01 16.09; H112 5.56 6.45 16.11; Cl113 7.89 6.09 15.98", "the saddle": "O67 7.90 6.09 11.57; Ru79 7.86 6.11 13.48; Ru81 5.31 7.85 13.62; O91 9.85 6.23 13.59; O93 7.29 7.99 13.50; O100 5.91 5.95 13.49; O101 8.49 4.23 13.59; C109 5.67 7.53 15.72; H110 6.18 8.19 16.43; H111 4.92 8.31 15.23; H112 5.10 6.73 16.17; Cl113 7.58 6.28 15.80", "the path's end": "O67 7.88 6.10 11.63; Ru79 7.89 6.09 13.59; Ru81 5.33 7.83 13.66; O91 9.88 6.22 13.55; O93 7.28 7.99 13.62; O100 5.90 5.96 13.62; O101 8.51 4.20 13.55; C109 5.23 7.91 15.72; H110 6.17 8.30 16.09; H111 4.40 8.55 16.01; H112 5.07 6.89 16.08; Cl113 8.00 6.02 15.86"}, "notes_on_the_results": {"doubts": ["This slab's lowest state is magnetic in r²SCAN+rVV10, and more weakly so in RPBE, which wasn't checked against a measurement."]}, "run_times": ["search for the step's paths with the learned potential PET-MAD and D3(BJ) (113 atoms): 2,367 s on 16 vCPUs (AMD EPYC).", "starts for a second search with the learned potential PET-MAD and D3(BJ) (113 atoms): 245 s on 8 vCPUs (Intel Xeon).", "searches for saddles and their ends with a learned potential, and not DFT (113 atoms): 52 s on one shared H100.", "single points on a second search's paths with the learned potential PET-MAD and D3(BJ) (113 atoms): 84 s on 4 vCPUs (AMD EPYC).", "r²SCAN+rVV10 relaxation, with the learned potential PET-MAD choosing the steps, 6 runs (108 to 113 atoms): 795 to 2,486 s each on 32 vCPUs (AMD EPYC, AMD EPYC 9755, Intel Xeon).", "r²SCAN+rVV10 single point, with a search for lower electronic states, 9 runs (108 to 113 atoms): 371 to 888 s each on 32 vCPUs (AMD EPYC, AMD EPYC 9755, Intel Xeon).", "r²SCAN+rVV10 relaxation of a molecule in the DFT code, with the learned potential PET-MAD choosing the steps (5 atoms): 13 s on 8 vCPUs (AMD EPYC).", "r²SCAN+rVV10 single point of a molecule in the DFT code, with a search for lower electronic states (5 atoms): 18 s on 8 vCPUs (AMD EPYC).", "r²SCAN+rVV10 search for saddles and their ends in the DFT code, with the learned potential PET-MAD choosing the steps (113 atoms): 6,354 s on 32 vCPUs (AMD EPYC).", "rev-vdW-DF2 single point, with a search for lower electronic states, 2 runs (108 to 113 atoms): 460 to 725 s each on 32 vCPUs (AMD EPYC, AMD EPYC 9755).", "RPBE single point, with a search for lower electronic states, 2 runs (108 to 113 atoms): 349 to 703 s each on 32 vCPUs (AMD EPYC 9755, Intel Xeon).", "rev-vdW-DF2 single point of a molecule in the DFT code, with a search for lower electronic states (5 atoms): 14 s on 8 vCPUs (AMD EPYC).", "RPBE single point of a molecule in the DFT code, with a search for lower electronic states (5 atoms): 7 s on 8 vCPUs (AMD EPYC).", "rev-vdW-DF2 single points on 3 structures in the DFT code, with a search for lower electronic states (113 atoms): 1,066 s on 32 vCPUs (Intel Xeon).", "RPBE single points on 3 structures in the DFT code, with a search for lower electronic states (113 atoms): 803 s on 32 vCPUs (AMD EPYC).", "r²SCAN+rVV10 force constants by finite differences in the DFT code, 4 runs (108 to 113 atoms): 3,099 to 14,445 s each on 32 vCPUs (AMD EPYC, Intel Xeon).", "r²SCAN+rVV10 force constants by finite differences in the DFT code (5 atoms): 79 s on 8 vCPUs (AMD EPYC)."]}